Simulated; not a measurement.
{"formula": "Mg2GeSe4", "space_group": "Pnma", "property": "the band gap in LAK, TASK, mTASK or HLE17, semilocal stand-ins for a hybrid", "method": {"name": "a meta-GGA made for gaps, starting from the crystal as relaxed in r²SCAN", "program": "VASP 6.6.1", "settings": {"functional": "LAK"}, "run_in": "LAK", "in_general": "Each meta-GGA is self-consistent on the ground state's structure and magnetic order, without spin–orbit coupling. Against measured gaps, our mean signed errors for s–p semiconductors and for insulators over 4.5 eV were: TASK +0.1 and −0.5 eV, mTASK +0.4 and +0.5, LAK −0.2 and −2.4, HLE17 −0.3 and −1.7, and r²SCAN −0.6 and −2.5. All were low for oxides with empty d shells, and TASK averaged −0.7 in oxides and fluorides. VASP gives the levels, and our own scripts find the band edges. Any check in GPAW calls Libxc through a wrapper of our own for LAK and HLE17, and makes some of its PAW files afresh."}, "structure": {"cell": {"a": 13.503, "b": 7.856, "c": 6.341}, "sites": [["Mg", "4a", 0, 0, 0], ["Mg", "4c", 0.2312, 0.25, 0.4968], ["Ge", "4c", 0.4116, 0.25, 0.9108], ["Se", "4c", 0.0709, 0.25, 0.748], ["Se", "4c", 0.4073, 0.25, 0.2787], ["Se", "8d", 0.168, 0.5157, 0.2458]], "relaxed_in": "r²SCAN", "starting_structure": "a calculated one from the Materials Project"}, "values": {"band_gap_in_LAK_in_eV": 2.19, "excess_of_the_least_direct_gap_over_the_band_gap_in_LAK_in_eV": 0.13}, "notes_on_the_results": {"notes": ["Band gap in LAK, by VASP, on the structure that r²SCAN gave: 2.19 eV, indirect, from Γ to a point near k = (0, 0, 0.33). The least direct gap is 2.32 eV, at a point near k = (0, 0, 0.3). Here k is in the reciprocal axes of the conventional cell.", "Band gap in r²SCAN itself, by our DFT code in the ground state: 1.87 eV, indirect, from Γ to a point near k = (0, 0, 0.33)."]}, "run_times": {"this_calculation": ["VASP, LAK ground state and band-edge search (28 atoms, 18 k-points): 19 min on 16 vCPUs (AMD EPYC)."]}}